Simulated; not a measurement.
{"formula": "La2Zr2O7", "space_group": "C2/m", "property": "point defect", "of": {"defect": "O vacancy", "site": ["O", "2c", 0, 0, 0.5]}, "method": {"name": "DD-RSH-CAM supercell at one k-point, with the atoms held where r²SCAN left them after a search in PBEsol, and corrected for its size", "program": "VASP 6.6.1, with our DFT code for the band gap and the permittivities, and pydefect 0.10.1 for the correction", "known_error": "Seven anion vacancies' levels were 0.2 eV from measured ones on average."}, "notes": ["Each charge's spin was chosen at a k-point that splits degenerate levels, and in PBEsol unless another came close there, so a higher one may be the true one.", "The remaining notes are on the crystal's structure and ground state.", "The gap in r²SCAN is typically 20 to 30% too narrow, by our tests."], "caution": "Some of these results are doubtful; see the notes after them.", "values": {"host_band_gap_eV": 7.2, "stable_charges": [2, 1, 0, -1, -2], "transition_levels": [{"charges": "+2/+1", "above_valence_band_eV": 4.58, "below_conduction_band_eV": 2.62}, {"charges": "+1/0", "above_valence_band_eV": 5.38, "below_conduction_band_eV": 1.82}, {"charges": "0/-1", "above_valence_band_eV": 6.55, "below_conduction_band_eV": 0.65}, {"charges": "-1/-2", "above_valence_band_eV": 6.71, "below_conduction_band_eV": 0.49}]}, "structure": {"cell": {"a": 7.189, "b": 10.04, "c": 5.651, "beta": 100.51}, "sites": [["La", "4g", 0, 0.3072, 0], ["Zr", "4i", 0.2531, 0, 0.4023], ["O", "2c", 0, 0, 0.5], ["O", "4i", 0.4412, 0, 0.7195], ["O", "8j", 0.2327, 0.1642, 0.2057]], "relaxed_in": "r²SCAN", "starting_structure": "a calculated one from the Alexandria database"}, "ground_state": {"method": "r²SCAN", "program": "our DFT code", "energy_above_hull_meV_per_atom": 156, "magnetic_order": "none"}, "notes_on_the_results": {"notes": ["Charges from +2 to −4 were calculated, in a supercell of 55 atoms whose images lie 9.9 Å apart. There, at one mean-value k-point, away from Γ, VASP relaxed 23 defect structures with PBEsol, and then, with r²SCAN, the best at each charge that the defect held. A relaxation stops, often at its first step in the second functional, once it is predicted to gain under 4 meV more in the first or 8 meV in the second, and that gain is counted. One that runs out of steps may have up to 50 meV left. The size correction (after Kumagai and Oba) uses a static permittivity of 10.1 to 15.3 by axis. Of three sites it is on the one that is lowest at a charge of +2, by 0.46 and 0.48 eV in PBEsol. Its other charges were started only there, and on another site its levels may differ.", "VASP then ran DD-RSH-CAM on seven of the defect's structures and on the perfect cell, with the atoms held. Those are the states that were stable in r²SCAN or might become so, and the hybrid hasn't tested any other charge. The valence-band top is the perfect cell's highest level, moved by r²SCAN's step from its k-point to the true top, and the gap of 7.2 eV is DD-RSH-CAM's by our DFT code. DD-RSH-CAM's share of exact exchange falls from 100% at short range to 28% at long range, which is the inverse of the crystal's electronic permittivity, and is half way between at 0.4 Å. Where a band edge is made of d levels whose shell isn't full, DD-RSH-CAM's gap can be far too wide: by 1 to 3 eV in the monoxides from MnO to NiO (Liu et al., 2020, J. Phys.: Condens. Matter 32, 015502). In our tests it is 0.7 eV too wide in TiO₂, whose shell is empty, and in LiCoO₂, whose cobalt has no moment, it is 6.5 eV where HSE06 gives 4.2.", "As the Fermi level rises through the gap, the defect's charge goes from +2 to +1, then 0, then −1, then −2. (+2/+1) lies 4.58 eV above the valence-band top and 2.62 eV below the conduction-band bottom. (+1/0) lies 5.38 eV above the valence-band top and 1.82 eV below the conduction-band bottom. (0/−1) lies 6.55 eV above the valence-band top and 0.65 eV below the conduction-band bottom. (−1/−2) lies 6.71 eV above the valence-band top and 0.49 eV below the conduction-band bottom.", "Counting from the valence-band top, the study from r²SCAN's energies, in HSE06's gap of 5.6 eV, has (+2/+1) at 3.28 eV; (+1/0) at 4.06 eV; (0/−1) at 5.09 eV; (−1/−2) at 5.36 eV. That puts (+2/+1) 2.36 eV, (+1/0) 1.58 eV, (0/−1) 0.55 eV and (−1/−2) 0.28 eV below HSE06's conduction-band bottom.", "At a charge of +2, its 2 nearest Zr (at first 2.00 Å away) move about 0.4 Å outwards. At a charge of +1, with one unpaired electron and 67% of the atoms' spin on two Zr, its 2 nearest Zr (at first 2.00 Å away) move about 0.2 Å outwards. At a charge of 0, its 2 nearest Zr (at first 2.00 Å away) move about 0.05 Å inwards. At a charge of −1, with one unpaired electron and 65% of the atoms' spin on two Zr, its 2 nearest Zr (at first 2.00 Å away) move about 0.2 Å inwards. At a charge of −2, with two unpaired electrons and 61% of the atoms' spin on two Zr, its 2 nearest Zr (at first 2.00 Å away) move about 0.3 Å inwards.", "At a charge of 0, DD-RSH-CAM leaves a force of 0.8 eV/Å, net of any in the perfect cell, on an atom, so that state might gain up to some tenths of an eV by relaxing.", "Much of the conduction-band bottom lies on La, whose 4f levels r²SCAN misplaces, so the defect's levels are less sure than usual.", "The charge −1 is stable by only 0.08 eV, which is within this method's error, so it may not be stable at all.", "The remaining notes are on the crystal's structure and ground state.", "The crystal lies 156 meV per atom above another structure of this formula, a measured one (COD 2002248) in space group Fd-3m."]}, "run_times": {"this_property": ["Our DFT code, r²SCAN DFPT permittivity and Born charges with their ground state (11 atoms, 48 k-points, further k-points of its own for the field's response): 9 s on 16 vCPUs (AMD EPYC).", "Our DFT code, RPA@r²SCAN dielectric matrix at one q-point with its ground state (11 atoms, 3 k-points, 836 empty bands, 150 eV screening cutoff): 11 s on 16 vCPUs (AMD EPYC).", "Our DFT code, DD-RSH-CAM single point (11 atoms, 30 k-points): 37 s on 16 vCPUs (Intel Xeon).", "Our DFT code, DD-RSH-CAM's screened stand-in single point with band energies (11 atoms, 30 k-points, bands at 3 k-points): 62 s on 16 vCPUs (AMD EPYC).", "Our DFT code, r²SCAN single point (11 atoms, 48 k-points): 8 s on 4 vCPUs (AMD EPYC).", "Our DFT code, HSE06 single point with band energies (11 atoms, 30 k-points, bands at 3 k-points): 62 s on 16 vCPUs (AMD EPYC).", "Our DFT code, r²SCAN single point with band energies (11 atoms, 80 k-points, bands at 4 k-points): 9 s on 4 vCPUs (AMD EPYC).", "Our DFT code, r²SCAN DFPT Γ-point phonons, permittivity and Born charges with their ground state (11 atoms, 48 k-points, further k-points of its own for the field's response): 24 s on 16 vCPUs (AMD EPYC).", "pydefect, finite-size charge corrections, 32 runs: 2 to 3 s each on 4 vCPUs, summing to 81 s.", "Its runs, timed or not, include those on the perfect crystal, and the semilocal search for the defect's structures."]}}